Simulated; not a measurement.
{"formula": "Ba3MgSn", "space_group": "P2_1/c", "property": "orbital make-up of the electronic states", "method": {"name": "r²SCAN, with Löwdin's projections of the states", "program": "our DFT code", "known_error": "In our tests on 61 crystals, our DFT code and VASP agreed within 0.05 eV on a centre and 1 point on a share nine times in ten, but another choice of orbitals often changes a share by 10 to 60% of itself, and typically moves a centre by 0.1 eV, or by 0.3 for an early metal's d and 0.7 for a metal's p."}, "notes": ["Our DFT code projects the states on free atoms' orbitals, made orthogonal by Löwdin's method, and our own script averages over energy, so counts and shares are approximate.", "A shell's centre is the mean energy of the middle 80% of its filled states, over all its element's atoms, and its marks are the means around their 10% and 90% points. Its count includes its share of the bonds, so a formally empty shell has one too.", "Energies are from the Fermi level, and states are counted down to −17 eV. A shell may have gaps between its marks, so its centre is a mean and needn't be a level. Weight in a distant band can pull a mark far out, and the centre too.", "Densities of states are of both spins, and are converged to about 5%, except beside narrow peaks and in dips. Those at the Fermi level are averaged over about 0.1 eV, so beside a steep edge they take in its tail.", "The rest of the states lies in shells that aren't named, such as most elements' outer s, or in no orbital, as between the atoms. Most metals' empty p shells aren't projected on, so their neighbours' counts and shares take in part of that weight.", "The empty d shell of Ba is projected on for the shares, and not for the counts.", "The d shell of Ba is wide enough to take in part of the neighbours' states, so its weight at the Fermi level can be too high.", "These states are calculated without spin–orbit coupling, which would split Ba 5p and Sn 5p."], "caution": "The crystal's structure or ground state is in some doubt; see the notes after the results.", "structure": {"cell": {"a": 9.116, "b": 8.986, "c": 11.547, "beta": 114.21}, "sites": [["Ba", "4e", 0.1555, 0.1564, 0.4333], ["Ba", "4e", 0.2343, 0.5338, 0.6688], ["Ba", "4e", 0.2948, 0.5166, 0.276], ["Mg", "4e", 0.4335, 0.6725, 1.021], ["Sn", "4e", 0.0743, 0.7292, 0.8884]], "relaxed_in": "r²SCAN", "starting_structure": "a calculated one from the Alexandria database"}, "values": {"filled_shells": {"Ba 5p": {"electrons_per_atom": 6.0, "centre_eV": -14.58, "lower_mark_eV": -14.9, "upper_mark_eV": -14.3}, "Sn 5s": {"electrons_per_atom": 1.8, "centre_eV": -6.89, "lower_mark_eV": -7.0, "upper_mark_eV": -5.7}, "Sn 5p": {"electrons_per_atom": 4.4, "centre_eV": -1.46, "lower_mark_eV": -2.7, "upper_mark_eV": -0.7}}, "states_at_the_fermi_level_per_eV_per_atom": 0.59, "mean_states_per_eV_per_atom_in_ranges_from_the_fermi_level": {"−1.5 to 0 eV": 0.8, "−0.3 to 0 eV": 0.66, "0 to 0.3 eV": 0.51, "0 to 1.5 eV": 1.08}, "shares_at_the_fermi_level_percent": {"Ba 5d": 71, "Sn 5p": 7, "Sn 5s": 1, "the rest": 21}, "states_at_the_fermi_level_per_eV_per_atom_of_its_element": {"Ba 5d": 0.69, "Sn 5s": 0.015, "Sn 5p": 0.22}}, "ground_state": {"method": "r²SCAN", "program": "our DFT code", "energy_above_hull_meV_per_atom": 59, "magnetic_order": "none"}, "notes_on_the_results": {"notes": ["Within 1.5 eV of the Fermi level the density of states, per eV and atom and averaged over about 0.1 eV, is highest (1.48) at −1.15 eV. It stays above half of that from −1.43 to −0.98 eV. Within 1.5 eV of the Fermi level it is lowest (0.48) at +0.15 eV.", "The remaining notes are on the crystal's structure and ground state.", "The crystal's relaxation moved far from the starting structure."]}, "run_times": {"this_property": ["Our DFT code, r²SCAN single point with density of states, 2 runs (20 atoms, 80 k-points, 448-point k-mesh for the density of states): 3.6 to 4.3 min each on 16 vCPUs (Intel Xeon).", "Of these, the runs added for the analysis of the shells (methods run: r²SCAN) used 58 vCPU-minutes.", "Of these, the runs added for the analysis of the Fermi level (methods run: r²SCAN) used 69 vCPU-minutes.", "A calculation may also rest on runs that weren't added for it."]}}